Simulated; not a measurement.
{"formula": "PdCrTiO6", "space_group": "P4_2nm", "property": "effective masses", "method": {"name": "r²SCAN without spin–orbit coupling or phonons, as the bare bands' conductivity masses, averaged over each edge's carriers at 300 K", "program": "The DFT code and BoltzTraP2 26.3.1", "known_error": "We have no test on magnets or on bands as narrow as its electrons', whose masses depend strongly on the functional, and whose real carriers often hop as small polarons."}, "notes": ["A carrier's mass is the harmonic mean over directions.", "The distance to the next band is the least at one k-point, among the states within 0.1 eV of the edge.", "The masses are averaged over magnetic domains.", "The moments are held in their order, which a real crystal may have lost at 300 K. Another order, even of nearly the same energy, can halve or double a heavy mass.", "The remaining notes are on the crystal's structure and ground state.", "r²SCAN can choose the wrong magnetic order, or give one to a crystal that really has none."], "caution": "Some of these results are doubtful; see the notes after them.", "values": {"electron_mass_mₑ": 3.3, "electron_masses_by_direction_mₑ": {"in the ab plane": 3.0, "along c": 3.8}, "electron_density_of_states_mass_mₑ": 2.6, "effective_density_of_conduction_states_at_300_K_per_cm3": 1e+20, "distance_to_the_next_conduction_band_of_its_spin_eV": 0.08, "hole_mass_mₑ": 2.3, "hole_masses_by_direction_mₑ": {"in the ab plane": 2.1, "along c": 2.7}, "hole_density_of_states_mass_mₑ": 3.3, "effective_density_of_valence_states_at_300_K_per_cm3": 1.5e+20, "distance_to_the_next_valence_band_of_its_spin_eV": 0.03}, "structure": {"cell": {"a": 4.522, "c": 8.94}, "sites": [["Pd", "2a", 0, 0, 0], ["Cr", "2a", 0, 0, 0.3352], ["Ti", "2a", 0, 0, 0.6659], ["O", "4c", 0.1907, 0.1907, 0.4995], ["O", "4c", 0.1941, 0.1941, 0.1744], ["O", "4c", 0.2046, 0.2046, 0.829]], "relaxed_in": "r²SCAN", "starting_structure": "a calculated one from the Alexandria database"}, "ground_state": {"method": "r²SCAN", "program": "dft", "energy_above_hull_meV_per_atom": 44, "magnetic_order": "antiferromagnetic"}, "notes_on_the_results": {"notes": ["The gap of these bands, 0.30 eV, is well under HSE06's, 1.95, but HSE06 can overstate the gaps of such compounds, so either may be the nearer.", "The real crystal may be a metal, without these band edges.", "The magnetic cell is twice as large as the crystal's primitive cell. That folds the bands, so the next band can be the same one, brought from another wavevector.", "The remaining notes are on the crystal's structure and ground state.", "In its magnetic order, a distortion strains the crystal by up to 0.4% and shifts atoms by up to 0.05 Å, which is averaged out in the structure that is given.", "Without a U, the gap in r²SCAN of a compound with moments on an open d shell can be several times too narrow."]}, "run_times": {"this_property": ["r²SCAN single point with band energies, 6 runs (36 atoms, 96 k-points, spin-polarised): from 47 s (bands at 1 k-point) to 4.5 min (bands at 320 k-points) on 16 vCPUs (AMD EPYC), summing to 17 min.", "BoltzTraP2, band interpolation and Boltzmann transport (36 atoms, 12 bands, 434 irreducible k-points): 5 s on 4 vCPUs (Intel Xeon).", "Together these used 4.5 vCPU-hours."]}}